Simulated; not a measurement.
{"formula": "C6H6FeN3O2S", "space_group": "P-1", "property": "magnetic ground state among collinear orders", "method": {"name": "r²SCAN+rVV10", "program": "dft", "known_error": "On insulators without a U in our tests, it told rightly whether a magnet has a net moment or is an antiferromagnet in 124 of 135, missed measured ordered moments by 0.4 μB on average, and gave an order to 9 of 22 that really have none. Its competing phases and elements may have used any of our builds. Put on one zero, their energies agreed within 0.13 meV per atom in nine of ten, but about one magnetic run in fifty ended in another state."}, "caution": "Some of these results are doubtful; see the notes after them.", "values": {"magnetic_order": "none", "kind_of_order_is_decided_in_this_method": true, "net_moment_μB_per_formula_unit": 0.0}, "structure": {"cell": {"a": 6.343, "b": 6.827, "c": 10.463, "alpha": 73.65, "beta": 86.89, "gamma": 71.43}, "sites": [["Fe", "2i", 0.1132, 0.4719, 0.3957], ["C", "2i", 0.2749, 0.0766, 0.6834], ["C", "2i", 0.2769, 0.7486, 0.0254], ["C", "2i", 0.3581, 0.8618, 0.8983], ["C", "2i", 0.3509, 0.0423, 0.2356], ["C", "2i", 0.4189, 0.1478, 0.1152], ["C", "2i", 0.4936, 0.0728, 0.6598], ["O", "2i", 0.0925, 0.503, 0.8391], ["O", "2i", 0.4387, 0.5811, 0.65], ["N", "2i", 0.0221, 0.5177, 0.7354], ["N", "2i", 0.2074, 0.9738, 0.7975], ["N", "2i", 0.3775, 0.4442, 0.3817], ["H", "2i", 0.1964, 0.6397, 0.0065], ["H", "2i", 0.1783, 0.0472, 0.2475], ["H", "2i", 0.1524, 0.863, 0.0681], ["H", "2i", 0.3013, 0.2368, 0.0317], ["H", "2i", 0.4135, 0.6571, 0.0988], ["H", "2i", 0.4576, 0.8444, 0.4351], ["S", "2i", 0.0491, 0.2188, 0.5605]], "relaxed_in": "r²SCAN+rVV10", "starting_structure": "a measured one from the Crystallography Open Database"}, "ground_state": {"method": "r²SCAN+rVV10", "program": "dft", "energy_above_hull_meV_per_atom": 400}, "notes_on_the_results": {"notes": ["Its volume ends 5% smaller than in the measured structure from which it began. The calculation leaves out thermal and zero-point expansion.", "No moments survive from a start with parallel spins.", "In our tests on crystals of molecules, so narrow a gap in r²SCAN+rVV10 was typically 40 to 50% narrower than HSE06's."]}}